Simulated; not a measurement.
{"formula": "KAu3Sn3", "space_group": "Pmmn", "property": "electric field gradients and quadrupole couplings", "method": {"name": "r²SCAN", "program": "dft", "known_error": "These runs use's own PAW data, which differ from the ground state's."}, "notes": ["The gradients are for atoms at rest. Vzz is the tensor's principal value of largest size. A coupling is the size of eQVzz/h, for the isotope's tabulated quadrupole moment Q (Stone, IAEA, INDC(NDS)-0833, 2021). A site's number counts its element's sites in the structure's order.", "Spin–orbit coupling is left out, which can move the gradients at and beside Au and Sn. In our tests it moved some heavy elements' by next to nothing, and Bi's in Bi₂Se₃ by over half."], "caution": "Some of these results are doubtful; see the notes after them.", "values": {"sites": {"K": {"Vzz_1e21_V_per_m2": -0.26, "asymmetry": 0.29, "isotope": "39K", "quadrupole_coupling_size_MHz": 0.375, "highest_NQR_line_MHz": 0.19}, "Au1": {"Vzz_1e21_V_per_m2": 9.41, "asymmetry": 0.74, "Vzz_axis": "along c (towards a neighbouring Sn)", "isotope": "197Au", "quadrupole_coupling_size_MHz": 124, "highest_NQR_line_MHz": 67.6}, "Au2": {"Vzz_1e21_V_per_m2": 15.3, "asymmetry": 0.06, "Vzz_axis": "at 78° to its shortest bond (to Sn)", "isotope": "197Au", "quadrupole_coupling_size_MHz": 202, "highest_NQR_line_MHz": 101}, "Sn1": {"Vzz_1e21_V_per_m2": 7.58, "asymmetry": 0.36}, "Sn2": {"Vzz_1e21_V_per_m2": -4.78, "asymmetry": 0.08}}}, "structure": {"origin_choice": 2, "cell": {"a": 4.67, "b": 7.756, "c": 9.405}, "sites": [["K", "2a", 0.25, 0.25, 0.2359], ["Au", "2b", 0.25, 0.75, 0.4258], ["Au", "4e", 0.25, 0.0361, 0.9157], ["Sn", "2b", 0.25, 0.75, 0.1112], ["Sn", "4e", 0.25, 0.0464, 0.6213]], "relaxed_in": "r²SCAN", "starting_structure": "a measured one from the Crystallography Open Database"}, "ground_state": {"method": "r²SCAN", "program": "dft", "energy_above_hull_meV_per_atom": 0, "magnetic_order": "none"}, "notes_on_the_results": {"notes": ["By Löwdin's projections in the DFT code, Au1's d orbitals hold 9.61 electrons, and dxy + dx²−y² − (dxz + dyz)/2 − dz² is −0.05, with z along the axis of Vzz; Au2's d orbitals hold 9.72 electrons, and dxy + dx²−y² − (dxz + dyz)/2 − dz² is −0.04, with z along the axis of Vzz. These counts move charge from anions to cations, so they compare only between sites with like neighbours, and to about 0.03 electron. A positive imbalance makes Vzz more positive, but uneven p orbitals, which aren't counted, often outweigh it.", "The gradient at Au1 and Au2 is less sure than the known error says. Those of linear gold(I) were 11 to 38% too small, and those of square-planar gold(III) up to 1.9 mm/s off, most of all where the measured one is near zero.", "At K, Sn1 and Sn2, a coarser mesh of k-points may change the gradient by up to a quarter, or by 0.04 × 10²¹ V/m² where it is small."]}, "run_times": {"this_property": ["r²SCAN single point with electric field gradients (14 atoms, 540 k-points): 68 s on 4 vCPUs (Intel Xeon).", "r²SCAN single point with electric field gradients on a coarser k-mesh as a check (14 atoms, 280 k-points): 83 s on 4 vCPUs (Intel Xeon).", "r²SCAN single point (14 atoms, 280 k-points): 19 s on 16 vCPUs (AMD EPYC).", "Together these used 15 vCPU-minutes."]}}